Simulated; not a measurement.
{"formula": "BaCoC", "space_group": "Pnma", "property": "relaxed structure and formation energy", "method": {"name": "r²SCAN", "program": "dft", "known_error": "On alloys and other crystals with few anions or none in our tests, it missed measured formation enthalpies by 0.05 eV per atom and volumes by 1.5% on average. Its competing phases and elements may have used any of our builds. Put on one zero, their energies agreed within 0.13 meV per atom in nine of ten, but about one magnetic run in fifty ended in another state."}, "notes": ["A learned potential took the relaxation's first steps, and DFT finished it. No distortion of lower symmetry was looked for, except any that an order of spins or orbitals brings, so the crystal may be unstable against one.", "The hull is built from a list of measured and predicted phases of these elements, in the same method. Most of those were relaxed by a learned potential and then loosely by DFT, which in a few left the potential's cell as it was.", "In our tests the cohesive energies of 22 transition metals missed by 0.4 eV per atom on average, and a compound carries its elements' errors in proportion.", "The states at the Fermi level are averaged over about 0.1 eV.", "Our list of phases has no other structure of this formula, so none was compared.", "r²SCAN puts the magnetic metals Cr, Fe and Co too low in energy beside many of their compounds, so one that has been made can seem unstable, most of all where that element is among its competing phases. In our tests, the formation energies of CoSb, Co₂P, Zr₂Co, HfCo₂, FeGe, FeSi and Cr₃Si lay about 0.1 to 0.2 eV per atom above measured ones, but those of Pt's alloys with Cr or Fe (CrPt₃, FePt, FePt₃ and Fe₃Pt) lay about as far below."], "values": {"formation_energy_eV_per_atom": 0.045, "energy_above_hull_meV_per_atom": 121, "cohesive_energy_eV_per_atom": 4.75, "band_gap_eV": 0.0, "states_at_fermi_level_per_eV_per_atom": 0.54, "unenhanced_sommerfeld_coefficient_mJ_per_K2_per_mol_of_atoms": 1.26, "density_g_per_cm3": 5.95, "volume_Å3_per_atom": 19.36, "magnetic_order": "none", "dimensions_of_bonding": 3, "is_polar": false, "nearest_neighbours_Å": {"Co–C": 1.83, "Ba–C": 2.89}, "neighbours": {"Ba": "3 C (1 at 2.89, 1 at 2.90 and 1 at 3.01 Å), 7 Co at 3.33 to 3.64 Å and 4 Ba (2 at 3.54 and 2 at 3.61 Å)", "Co": "3 C (2 at 1.83 and 1 at 1.85 Å), 2 Co at 2.38 Å and 7 Ba at 3.33 to 3.64 Å [2 more Co at 3.61 Å]", "C": "3 Co (2 at 1.83 and 1 at 1.85 Å) and 3 Ba (1 at 2.89, 1 at 2.90 and 1 at 3.01 Å)"}, "lowest_mixture_of_other_formulas": [{"formula": "Ba2C3", "space_group": "C2/m", "share_of_atoms": 0.556, "formation_energy_eV_per_atom": -0.136, "structure_is_from": "our own calculations"}, {"formula": "Co", "share_of_atoms": 0.333}, {"formula": "Ba", "share_of_atoms": 0.111}], "energy_above_that_mixture_meV_per_atom": 121}, "structure": {"cell": {"a": 5.687, "b": 3.605, "c": 11.334}, "sites": [["Ba", "4c", 0.0644, 0.25, 0.1569], ["Co", "4c", 0.4514, 0.25, 0.9359], ["C", "4c", 0.0748, 0.25, 0.413]], "relaxed_in": "r²SCAN", "before_relaxation": {"source": "a calculated one from the Alexandria database", "space_group": "Pnma", "cell": {"a": 5.713, "b": 3.648, "c": 11.513}, "sites": [["Ba", "4c", 0.0512, 0.25, 0.1559], ["Co", "4c", 0.4604, 0.25, 0.9351], ["C", "4c", 0.059, 0.25, 0.4105]]}}, "notes_on_the_results": {"notes": ["Through its 3 C, Ba shares edges with 2 Ba, and corners with 2 Ba (Ba–C–Ba 149°) and 9 Co. Through its 3 C, Co shares edges with 2 Co, and corners with 9 Ba and 2 Co (Co–C–Co 161°).", "The formation energy is relative to bcc Ba, ferromagnetic fcc Co (lower in r²SCAN than its usual form) and graphite.", "No lower state came from starting with parallel or opposed spins."]}, "run_times": {"relaxation_and_ground_state": ["The learned potential PET-OMat, first guess at the structure, which DFT may not use (12 atoms): 10 s on 4 vCPUs (AMD EPYC).", "r²SCAN single point, 5 runs (12 atoms): from 11 s (216 k-points, light settings) to 25 s (360 k-points) on 4 vCPUs (AMD EPYC), summing to 80 s.", "r²SCAN single point, 8 runs (spin-polarised, light settings): from 8 s to 21 s (both of those: 12 atoms, 210 k-points) on 16 vCPUs, summing to 2.1 min.", "r²SCAN relaxation (12 atoms, 160 k-points, 8 steps): 11 s on 16 vCPUs (AMD EPYC).", "r²SCAN single point with band energies (12 atoms, 210 k-points, bands at 179 k-points): 10 s on 16 vCPUs (AMD EPYC).", "Together these used 45 vCPU-minutes."]}}